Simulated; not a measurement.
{"guest": "Sc", "face": "CsCl-type RuSi(110)", "about": "Sc in place of Si, from the face inwards. That bears on whether it gathers at the face of a growing film of RuSi, or is buried in it. The face was cut from the crystal with a = 2.93 Å, with Ru and Si outermost.", "method": "Plane-wave PAW DFT in VASP 6.6.1, with its usual datasets at 450 eV. rev-vdW-DF2 made the structures, from the proposals of the learned potential PET-MAD. RPBE, BEEF-vdW and r²SCAN+rVV10 are single points on those, with all lengths scaled to each one's own lattice. The face is an ideal one, in a small cell with no other defect, and energies are electronic unless they say otherwise. The slab is Ru36Si36, 10.4 Å thick with its lowest 24 atoms held, in a cell of 0.73 nm² by 23.9 Å. Its k-mesh is 3×3 for structures and 4×4 shifted for energies, which are extrapolated from a Gaussian smearing of 0.2 eV, and have a dipole correction. The slab's runs have no spin, and each state was tested for a magnet from one start in rev-vdW-DF2. Against rev-vdW-DF2's, lengths are +0.6% in RPBE, +0.3% in BEEF-vdW, -0.6% in r²SCAN+rVV10. The guest is counted from solid Sc, and the atom that it replaces from solid Si, which needn't be in equilibrium with this compound.", "search": "One Si atom was replaced in each of 3 of its planes. At each site, PET-MAD relaxed 32 starts up to 1.5 Å off the site, and DFT the lowest one or two that stayed within 2.4 Å of it and left the other atoms on theirs. Any structure in which whole planes of the film had slid was set aside, even if lower, since these values are for the unfaulted film. The guest may be lower between the atoms, on top of the face, or where a neighbour has filled the site, none of which is sought here, and nor is any barrier.", "known_errors": ["Our check against measurements, mostly quoted ones, had only lone atoms in pure metals, with no halogen and only two on a lattice site. It added the interstitials' zero-point energies. For the deepest H's energy against the enthalpy of solution in the bulk, in 14 cases (H), rev-vdW-DF2 was off by a mean 0.11 eV (24% of their mean size), and by 21% in the changes between them, which met our mark. The first figure is 42% in RPBE, 52% in BEEF-vdW and 23% in r²SCAN+rVV10. For the face's state against the deepest, beside the enthalpy of segregation, in 15 cases (C, S, Si and H), rev-vdW-DF2 was off by a mean 0.29 eV (23% of their mean size), and by 56% in the changes between them, which missed our mark. The first figure is 25% in RPBE, 25% in BEEF-vdW and 30% in r²SCAN+rVV10. Those on a lattice site were off by 0.70 eV (50%) and 0.75 eV (79%), against measurements that we had marked beforehand as weak.", "In random samples, the differences between a case's states and tops moved by a mean 0.01 eV (1% of their mean size) and at most 0.10 eV, in 174 cases, with two more k-points each way in rev-vdW-DF2. Lone atoms' formation energies then moved by a mean 0.01 eV (1% of their mean size) and at most 0.14 eV, in 171 cases. The Bader charges' grid wasn't tested.", "Our DFT code, a second code with its own datasets, differed on the energies between states and tops by a mean 0.02 eV (1% of their mean size) and at most 0.14 eV, in 122 cases, and in r²SCAN+rVV10 by a mean 0.02 eV (1% of their mean size) and at most 0.15 eV, in 122 cases. It didn't repeat the formation energies.", "On lattice sites, a larger slab moved those differences in rev-vdW-DF2 by a mean 0.11 eV (13% of their mean size) and at most 0.53 eV, in 18 cases, and the formation energies by a mean 0.09 eV (5% of their mean size) and at most 0.59 eV, in 20 cases.", "Between the atoms, a larger slab moved those differences in rev-vdW-DF2 by a mean 0.08 eV (4% of their mean size) and at most 0.37 eV, in 9 cases, and the formation energies by a mean 0.05 eV (4% of their mean size) and at most 0.20 eV, in 9 cases.", "With three times the starts, on the same potential, 1 of 119 states and 1 of 15 tops were new or over 0.05 eV lower."], "sites": [{"site_under_the_outermost_atoms_Å": 0.0, "the_guest_lies": "in the site", "formation_energy_eV": {"rev-vdW-DF2": -1.02, "RPBE": -0.86, "BEEF-vdW": -0.98, "r²SCAN+rVV10": -1.04, "range": "0.18 eV, 18% of their mean size", "signs": "agree"}, "energy_over_that_at_4.2_Å_eV": {"rev-vdW-DF2": -0.16, "RPBE": -0.28, "BEEF-vdW": -0.21, "r²SCAN+rVV10": -0.24, "range": "0.12 eV, 54% of their mean size", "signs": "agree"}, "in_rev-vdW-DF2": {"move_off_the_site_Å": 0.29, "height_over_the_clean_face's_outermost_atoms_Å": 0.29, "nearest_neighbours_Å": {"Ru": [2.71, 2.71, 2.74, 2.74, 2.89, 2.89], "Si": [2.88, 2.88, 3.11, 3.11]}, "bader_charge_e": 1.41, "largest_move_of_a_film_atom_Å": 0.17, "it_and_its_neighbours_Å": "Sc 0.00 0.00 0.29; Ru -1.51 -2.20 -0.19; Ru 1.51 2.20 -0.19; Ru -2.61 0.69 -0.17; Ru 2.61 -0.69 -0.17; Si -0.99 2.70 0.03; Si 0.99 -2.70 0.03; Ru 0.51 -1.39 -2.19; Ru -0.51 1.39 -2.19; Si -1.94 -0.68 -2.04; Si 1.94 0.68 -2.04"}}, {"site_under_the_outermost_atoms_Å": 2.1, "the_guest_lies": "in the site", "formation_energy_eV": {"rev-vdW-DF2": -0.73, "RPBE": -0.5, "BEEF-vdW": -0.69, "r²SCAN+rVV10": -0.71, "range": "0.23 eV, 35% of their mean size", "signs": "agree"}, "energy_over_that_at_4.2_Å_eV": {"rev-vdW-DF2": 0.13, "RPBE": 0.09, "BEEF-vdW": 0.09, "r²SCAN+rVV10": 0.08, "range": "0.05 eV, of values near zero", "signs": "agree"}, "in_rev-vdW-DF2": {"move_off_the_site_Å": 0.01, "height_over_the_clean_face's_outermost_atoms_Å": -2.09, "nearest_neighbours_Å": {"Ru": [2.57, 2.57, 2.63, 2.63, 2.64, 2.64, 2.67, 2.67], "Si": [2.9, 2.9, 2.91, 2.91, 2.93, 2.93]}, "bader_charge_e": 1.35, "largest_move_of_a_film_atom_Å": 0.15, "it_and_its_neighbours_Å": "Sc 0.00 0.00 -2.09; Ru -0.52 1.45 -0.04; Ru 0.52 -1.45 -0.04; Ru 1.51 2.15 -2.19; Ru -1.51 -2.15 -2.19; Ru -2.54 0.70 -2.19; Ru 2.54 -0.71 -2.18; Ru 0.50 -1.42 -4.30; Ru -0.50 1.42 -4.30; Si 0.97 -2.73 -2.07; Si -0.97 2.73 -2.07; Si 1.92 0.68 -0.02; Si -1.92 -0.68 -0.02; Si -1.94 -0.68 -4.18; Si 1.94 0.68 -4.18"}}, {"site_under_the_outermost_atoms_Å": 4.2, "the_guest_lies": "in the site", "formation_energy_eV": {"rev-vdW-DF2": -0.86, "RPBE": -0.58, "BEEF-vdW": -0.77, "r²SCAN+rVV10": -0.79, "range": "0.28 eV, 37% of their mean size", "signs": "agree"}, "in_rev-vdW-DF2": {"move_off_the_site_Å": 0.03, "height_over_the_clean_face's_outermost_atoms_Å": -4.18, "nearest_neighbours_Å": {"Ru": [2.59, 2.6, 2.62, 2.62, 2.62, 2.62, 2.65, 2.65], "Si": [2.91, 2.91, 2.93, 2.93, 2.93, 2.93]}, "bader_charge_e": 1.34, "largest_move_of_a_film_atom_Å": 0.14, "it_and_its_neighbours_Å": "Sc 0.00 0.00 -4.18; Ru -0.51 1.44 -2.09; Ru 0.51 -1.44 -2.09; Ru -1.51 -2.14 -4.22; Ru 1.51 2.14 -4.22; Ru 2.52 -0.71 -4.22; Ru -2.52 0.71 -4.22; Ru 0.50 -1.42 -6.36; Ru -0.50 1.42 -6.36; Si -0.97 2.74 -4.20; Si 0.97 -2.74 -4.20; Si 1.94 0.68 -6.26; Si -1.94 -0.68 -6.26; Si 1.93 0.68 -2.09; Si -1.93 -0.68 -2.09"}}], "run_times": ["rev-vdW-DF2 single points on a crystal at several volumes in VASP, 3 runs (2 atoms): 370 to 442 s each on 16 vCPUs (AMD EPYC).", "RPBE single points on a crystal at several volumes in VASP, 3 runs (2 atoms): 23 to 56 s each on 16 vCPUs (AMD EPYC).", "BEEF-vdW single points on a crystal at several volumes in VASP, 3 runs (2 atoms): 395 to 589 s each on 16 vCPUs (AMD EPYC).", "r²SCAN+rVV10 single points on a crystal at several volumes in VASP, 3 runs (2 atoms): 89 to 367 s each on 16 vCPUs (AMD EPYC).", "a search with the learned potential PET-MAD, 4 runs (72 atoms): 37 to 61 s each on 16 vCPUs (AMD EPYC, Intel Xeon).", "rev-vdW-DF2 relaxation of a slab in VASP, with the learned potential PET-MAD choosing the steps, 5 runs (72 atoms): 896 to 1,796 s each on 16 vCPUs (AMD EPYC, Intel Xeon).", "rev-vdW-DF2 single point on a slab in VASP, with Bader's charges by critic2, 4 runs (72 atoms): 595 to 662 s each on 16 vCPUs (AMD EPYC, Intel Xeon).", "RPBE, BEEF-vdW and r²SCAN+rVV10 single points on a slab in VASP, 4 runs (72 atoms): 1,782 to 4,269 s each on 16 vCPUs (AMD EPYC, Intel Xeon).", "rev-vdW-DF2 test for spin in VASP, 4 runs (72 atoms): 1,748 to 12,815 s each on 16 vCPUs (AMD EPYC, Intel Xeon)."]}